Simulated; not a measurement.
{"formula": "Mg3IrCu2In3", "space_group": "P-62m", "property": "relaxed structure and formation energy", "method": {"name": "r²SCAN", "program": "dft", "known_error": "On alloys and other crystals with few anions or none in our tests, it missed measured formation enthalpies by 0.05 eV per atom and volumes by 1.5% on average. Its competing phases and elements may have used any of our builds. Put on one zero, their energies agreed within 0.13 meV per atom in nine of ten, but about one magnetic run in fifty ended in another state."}, "notes": ["A learned potential took the relaxation's first steps, and DFT finished it. No distortion of lower symmetry was looked for, except any that an order of spins or orbitals brings, so the crystal may be unstable against one.", "The values with spin–orbit coupling rest on a further run, with no atom moved. All the others leave it out.", "The hull is built from a list of measured and predicted phases of these elements, in the same method. Most of those were relaxed by a learned potential and then loosely by DFT, which in a few left the potential's cell as it was.", "In our tests the cohesive energies of 22 transition metals missed by 0.4 eV per atom on average, and a compound carries its elements' errors in proportion.", "The states at the Fermi level are averaged over about 0.1 eV.", "The formation energy is relative to hcp Mg, fcc Ir, fcc Cu and tetragonal In.", "Our list of phases has no other structure of this formula, so none was compared."], "values": {"formation_energy_eV_per_atom": -0.162, "energy_above_hull_meV_per_atom": 73, "cohesive_energy_eV_per_atom": 3.19, "band_gap_eV": 0.0, "states_at_fermi_level_per_eV_per_atom": 0.31, "unenhanced_sommerfeld_coefficient_mJ_per_K2_per_mol_of_atoms": 0.74, "density_g_per_cm3": 7.59, "volume_Å3_per_atom": 17.92, "magnetic_order": "none", "formation_energy_with_spin_orbit_eV_per_atom": -0.157, "band_gap_with_spin_orbit_eV": 0.0, "states_at_fermi_level_with_spin_orbit_per_eV_per_atom": 0.31, "dimensions_of_bonding": 3, "is_polar": false, "nearest_neighbours_Å": {"Mg–Ir": 2.64, "Mg–Cu": 2.79, "Ir–In": 2.87}, "neighbours": {"Mg": "2 Ir at 2.64 Å, 2 Cu at 2.79 Å, 6 In (4 at 3.03 and 2 at 3.10 Å) and 2 Mg at 3.18 Å", "Ir": "6 Mg at 2.64 Å and 3 In at 2.87 Å", "Cu": "3 Mg at 2.79 Å, 6 In at 2.88 Å and 2 Cu at 3.18 Å", "In": "1 Ir at 2.87 Å, 4 Cu at 2.88 Å, 6 Mg (4 at 3.03 and 2 at 3.10 Å) and 2 In at 3.18 Å"}, "shortest_distances_of_other_pairs_Å": {"Ir–Ir": 3.18}, "lowest_mixture_of_other_formulas": [{"formula": "MgCu2In2", "space_group": "P-3m1", "share_of_atoms": 0.556, "formation_energy_eV_per_atom": -0.12, "structure_is_by_analogy": true}, {"formula": "Mg2IrIn", "space_group": "P6_3/mmc", "share_of_atoms": 0.444, "formation_energy_eV_per_atom": -0.379, "structure_is_from": "OQMD"}], "energy_above_that_mixture_meV_per_atom": 73}, "structure": {"cell": {"a": 7.647, "c": 3.185}, "sites": [["Mg", "3f", 0.2761, 0, 0], ["Ir", "1b", 0, 0, 0.5], ["Cu", "2c", "1/3", "2/3", 0], ["In", "3g", 0.6243, 0, 0.5]], "relaxed_in": "r²SCAN", "before_relaxation": {"source": "a calculated one from the Alexandria database", "space_group": "P-62m", "cell": {"a": 7.746, "c": 3.208}, "sites": [["Mg", "3f", 0.2759, 0, 0], ["Ir", "1b", 0, 0, 0.5], ["Cu", "2c", "1/3", "2/3", 0], ["In", "3g", 0.625, 0, 0.5]]}}, "notes_on_the_results": {"notes": ["No lower state came from starting with parallel spins."]}, "run_times": {"relaxation_and_ground_state": ["The learned potential PET-MAD, first guess at the structure, which DFT may not use (9 atoms): 13 s on 4 vCPUs (AMD EPYC).", "r²SCAN single point, 5 runs (9 atoms): from 12 s (63 k-points, spin-polarised) to 33 s (784 k-points) on 4 vCPUs, summing to 98 s.", "r²SCAN relaxation (9 atoms, 300 k-points, 4 steps): 20 s on 4 vCPUs (AMD EPYC).", "r²SCAN relaxation (9 atoms, 784 k-points, 5 steps): 15 s on 16 vCPUs (AMD EPYC).", "r²SCAN single point with band energies (9 atoms, 300 k-points, bands at 152 k-points): 11 s on 16 vCPUs (AMD EPYC).", "r²SCAN single point with density of states (9 atoms, 144 k-points, 1,152-point k-mesh for the density of states): 38 s on 4 vCPUs (Intel Xeon).", "r²SCAN+SOC single point with density of states (9 atoms, 144 k-points, 1,152-point k-mesh for the density of states): 16 s on 16 vCPUs (AMD EPYC).", "Together these used 22 vCPU-minutes."]}}